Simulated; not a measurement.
{"formula": "LiI", "space_group": "Fm-3m", "property": "relaxed structure and ground state", "method": {"name": "BLYP", "program": "dft", "in_general": "The crystal is relaxed with density functional theory in a plane-wave PAW code, using BLYP, a GGA functional, with spin. DFT starts from a learned potential's guess (PET-MAD or PET-OMat) where that lies near the starting structure, and from the starting structure too where the guess goes far. A few collinear magnetic orders are tried wherever a moment survives, and the relaxation keeps the starting symmetry unless such an order lowers it. All this is at 0 K, for perfectly ordered crystals, without zero-point energy, spin–orbit coupling, a Hubbard U or long-range dispersion forces.", "caveats": ["Spin–orbit coupling, which is left out, may narrow this gap. In our tests on 207 iodides, pooled over methods from PBE and r²SCAN to hybrids and G₀W₀, it took 0.2 eV off the gap in the median, and up to 0.5."]}, "values": {"volume_Å3_per_atom": 29.47, "density_g_per_cm3": 3.77, "formation_energy_eV_per_atom": -1.258, "band_gap_eV": 4.14, "least_direct_gap_eV": 4.14, "magnetic_order": "none"}, "structure": {"cell": {"a": 6.177}, "sites": [["Li", "4a", 0, 0, 0], ["I", "4b", 0.5, 0.5, 0.5]], "relaxed_in": "BLYP", "starting_structure": "a measured one from the Crystallography Open Database", "before_relaxation": {"space_group": "Fm-3m", "cell": {"a": 6}, "sites": [["Li", "4a", 0, 0, 0], ["I", "4b", 0.5, 0.5, 0.5]]}}, "measured": ["Measured at an unlisted temperature: a = 6.000 Å (Wyckoff, Crystal Structures, volume 1, 1963; COD 9008669). The relaxed volume is 9.1% larger."], "notes_on_the_results": {"notes": ["Relaxed LiI: space group Fm-3m, 2 atoms in the primitive cell, 29.47 Å³ per atom, 3.77 g/cm³", "Neighbours: Li has 6 I at 3.09 Å [LiI₆ octahedron]. I has 6 Li at 3.09 Å.", "Formation energy: −1.258 eV per atom, from bcc Li (space group Im-3m) and solid I₂ (space group Cmce).", "Magnetism: no moments survive from a start with parallel spins.", "Band gap (BLYP): 4.14 eV, direct, at Γ. The valence bands are as high at a point near k = (0.17, 0.17, 0), to within 0.01 eV. Spin–orbit coupling, which is left out, may narrow this gap. In our tests on 207 iodides, pooled over methods from PBE and r²SCAN to hybrids and G₀W₀, it took 0.2 eV off the gap in the median, and up to 0.5. Here k is in the reciprocal axes of the conventional cell."]}, "run_times": {"this_calculation": ["BLYP single point, 2 runs (2 atoms): 1 s (9×9×9 k-mesh) and 2 s (6×6×6 k-mesh, spin-polarised) on 4 vCPUs (Intel Xeon).", "BLYP relaxation (2 atoms, 6×6×6 k-mesh, 4 steps): 8 s on 4 vCPUs (Intel Xeon).", "BLYP single point with band energies, 2 runs (2 atoms, 6×6×6 k-mesh): 1 s (bands at 46 k-points) and 1 s (bands at 11 k-points) on 4 vCPUs (Intel Xeon).", "Together these used 52 vCPU-seconds."]}}